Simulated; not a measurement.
{"formula": "NaMoO2(AsO4)", "space_group": "Pca2_1", "property": "orbital make-up of the electronic states", "method": {"name": "r²SCAN, with Löwdin's projections of the states", "program": "our DFT code", "known_error": "In our tests on 61 crystals, our DFT code and VASP agreed within 0.05 eV on a centre and 1 point on a share nine times in ten, but another choice of orbitals often changes a share by 10 to 60% of itself, and typically moves a centre by 0.1 eV, or by 0.3 for an early metal's d and 0.7 for a metal's p."}, "notes": ["Our DFT code projects the states on free atoms' orbitals, made orthogonal by Löwdin's method, and our own script averages over energy, so counts and shares are approximate.", "A shell's centre is the mean energy of the middle 80% of its filled states, over all its element's atoms, and its marks are the means around their 10% and 90% points. Its count includes its share of the bonds, so a formally empty shell has one too.", "What a shell has below the lowest energy that is counted, as in the 2s bands of N, O and F, is left out, so its count can be short.", "Energies are from the valence-band top, and states are counted down to −12 eV, or −17 for As 4s. A shell may have gaps between its marks, so its centre is a mean and needn't be a level. Weight in a distant band can pull a mark far out, and the centre too.", "The shares of the highest filled and the lowest empty state are means over any states that are degenerate with them. Those within 0.3 eV can differ, since a flatter band nearby can outweigh that state.", "The rest of the states lies in shells that aren't named, such as most elements' outer s, or in no orbital, as between the atoms. Most metals' empty p shells aren't projected on, so their neighbours' counts and shares take in part of that weight.", "The remaining notes are on the crystal's structure and ground state.", "In a wide-gap oxide of Ti, V, Nb, Ta, Mo or W, the gap in r²SCAN is typically 0 to 15% below the measured edge of absorption, by our tests."], "values": {"filled_shells": {"Mo 4d": {"electrons_per_atom": 3.4, "centre_eV": -3.91, "lower_mark_eV": -5.7, "upper_mark_eV": -2.3}, "As 4s": {"electrons_per_atom": 0.5, "centre_eV": -8.44, "lower_mark_eV": -8.8, "upper_mark_eV": -6.3}, "As 4p": {"electrons_per_atom": 1.1, "centre_eV": -4.59, "lower_mark_eV": -5.7, "upper_mark_eV": -2.1}, "O 2p": {"electrons_per_atom": 4.8, "centre_eV": -2.2, "lower_mark_eV": -5.3, "upper_mark_eV": -0.5}}, "shares_within_0.3_eV_of_the_valence_band_top_percent": {"O 2p": 98, "the rest": 1}, "shares_within_0.3_eV_of_the_conduction_band_bottom_percent": {"Mo 4d": 58, "O 2p": 29, "As 4s": 4, "As 4p": 1, "the rest": 8}, "shares_of_the_highest_filled_state_percent": {"O 2p": 99, "the rest": 1}, "shares_of_the_lowest_empty_state_percent": {"Mo 4d": 56, "O 2p": 28, "As 4s": 6, "As 4p": 1, "the rest": 9}}, "structure": {"cell": {"a": 15.149, "b": 6.555, "c": 10.07}, "sites": [["Na", "4a", 0.0567, 0.2376, 0], ["Na", "4a", 0.1905, 0.7263, 0.0339], ["Mo", "4a", 0.1007, 0.4871, 0.337], ["Mo", "4a", 0.1485, 0.9836, 0.7026], ["As", "4a", 0.1035, 0.4903, 0.6792], ["As", "4a", 0.1463, 0.9834, 0.3596], ["O", "4a", 0.0453, 0.4988, 0.5392], ["O", "4a", 0.0412, 0.4984, 0.817], ["O", "4a", 0.0459, 0.9581, 0.634], ["O", "4a", 0.0719, 0.7901, 0.3478], ["O", "4a", 0.0817, 0.1962, 0.358], ["O", "4a", 0.1215, 0.4811, 0.1692], ["O", "4a", 0.1273, 0.9786, 0.8702], ["O", "4a", 0.167, 0.2764, 0.6854], ["O", "4a", 0.1783, 0.6835, 0.6881], ["O", "4a", 0.2032, 0.5182, 0.4046], ["O", "4a", 0.204, 0.9756, 0.5002], ["O", "4a", 0.2095, 0.9792, 0.2229]], "relaxed_in": "r²SCAN", "starting_structure": "a calculated one from the Materials Project"}, "ground_state": {"method": "r²SCAN", "program": "our DFT code", "energy_above_hull_meV_per_atom": 0, "magnetic_order": "none"}, "run_times": {"this_property": ["Our DFT code, r²SCAN single point with density of states (72 atoms, 36 k-points, 216-point k-mesh for the density of states): 13 min on 16 vCPUs (AMD EPYC)."]}}